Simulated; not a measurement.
{"formula": "MnGeO3", "space_group": "R-3", "property": "quasiparticle band gap", "method": {"name": "G₀W₀ from r²SCAN, without phonons or spin–orbit coupling, but for the values that name the coupling", "program": "VASP 6.6.1", "known_error": "In our tests on 16 magnetic insulators of 3d metals, G₀W₀ from r²SCAN missed the measured gap, mostly an optical one, by 0.35 eV on average and by 1.1 at worst, and was usually too narrow."}, "notes": ["The d orbitals of Mn are filled as in the ground state, but neither r²SCAN nor G₀W₀ has a U.", "Excitations within a partly filled d shell can absorb light far below this gap.", "VASP gives the quasiparticle levels, in the ground state's magnetic order, and our own scripts extrapolate them in k-points and basis and interpolate them between k-points.", "Coordinates of k are in the reciprocal axes of the conventional cell.", "The remaining notes are on the crystal's structure and ground state.", "The measured crystal that matches it was made under high pressure, and may be only metastable at normal pressure.", "r²SCAN+U can choose the wrong magnetic order, or give one to a crystal that really has none."], "structure": {"cell": {"a": 5.021, "c": 14.395}, "sites": [["Mn", "6c", 0, 0, 0.1363], ["Ge", "6c", 0, 0, 0.3427], ["O", "18f", 0.0128, 0.3824, 0.9261]], "relaxed_in": "r²SCAN+U (U = 1.7 eV on Mn)", "starting_structure": "a measured one from the Crystallography Open Database"}, "values": {"band_gap_eV": 3.62, "gap_type": "indirect", "valence_top_at": "near k = (0, 0, 0.48)", "conduction_bottom_at": "Γ", "least_direct_gap_eV": 3.74, "least_direct_gap_at": "Γ", "numerical_error_eV": 0.11, "band_gap_with_spin_orbit_eV": 3.62, "band_gap_in_r²SCAN_eV": 2.03, "quasiparticle_weight_at_valence_top": 0.75, "quasiparticle_weight_at_conduction_bottom": 0.83}, "ground_state": {"method": "r²SCAN+U", "program": "our DFT code", "energy_above_hull_meV_per_atom": 0, "band_gap_eV": 2.58, "magnetic_order": "antiferromagnetic"}, "notes_on_the_results": {"notes": ["At their nearest, the two edges' k-points lie 0.21 Å⁻¹ apart.", "By their charge within the atoms' spheres, at the nearest k-points that were calculated, the states at the top are 60% Mn d and 29% O p, and those at the bottom 25% O s and 22% Ge s. At the k-points that were calculated, the lowest empty level with 35% or more of its charge in d orbitals lies 2.25 eV above the bottom. It has 52% in them, with most on Mn. In r²SCAN that margin is 1.47 eV. In these runs r²SCAN's own gap is 2.03 eV. The electrons' permittivity ε∞, in the RPA on r²SCAN's orbitals, is 4.0 on the finest mesh. The quasiparticles' weights Z are 0.75 at the top and 0.83 at the bottom.", "Convergence: meshes of 8, 16 and 25 k-points, with the screening and the empty bands cut off at 100 eV, put the two edge states 3.58 eV apart. Extrapolating the mesh changes that by −0.06 eV, and extrapolating the basis by +0.10 eV. These steps are numerical, and only their sum is G₀W₀'s gap. The basis's effect was found on a coarse mesh, with cutoffs of up to 400 eV, and carried to these states by a fit on their orbitals. The gap's numerical error is about ±0.11 eV, mostly from the k-mesh.", "With spin–orbit coupling and the spins along c, the gap is 3.62 eV and the lowest empty d level lies 2.24 eV above the bottom. The shifts are those of like states in self-consistent r²SCAN+U, at the edges' k-points and others near them in energy. That run has a U of 4 eV, starts from the collinear filling of the d orbitals, and tries no other."]}, "run_times": {"this_property": ["Our DFT code, r²SCAN+U single point with band energies (10 atoms, 432 k-points, bands at 4 k-points, spin-polarised): 12 s on 16 vCPUs (AMD EPYC)."]}}